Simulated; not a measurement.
{"title": "H* + H* → H₂(g), at the two atoms of one dimer (Si–H and Ge–H) on H-covered Si₀.₅Ge₀.₅(001)-2×1, strained to the lattice of Si (−2.0%)", "sort": "recombinative desorption", "process": "epitaxy on Si₀.₅Ge₀.₅ from the vapour, or its doping, pretreatment or contamination", "equation": "H* + H* → H₂(g)", "surface": "H-covered Si₀.₅Ge₀.₅(001)-2×1, strained to the lattice of Si (−2.0%): rows of dimers, eight to a cell. Each dangling bond bears H. The site is the two atoms of one dimer (Si and Ge), which each bear H. In the equation, * marks a group on the surface.", "series": [{"series": "recombinative desorption, as the crystal changes (reaction: H* + H* → H₂(g); face: (001)-2×1; cover of the other sites: H; strain: that of growth on Si; at the two atoms of one dimer (Si–H and Ge–H))", "what_changes": "the crystal", "here": "Si₀.₅Ge₀.₅"}, {"series": "recombinative desorption, as the site's atoms change (reaction: H* + H* → H₂(g); crystal: Si₀.₅Ge₀.₅; face: (001)-2×1; cover of the other sites: H; site: the two atoms of one dimer; strain: that of growth on Si)", "what_changes": "the site's atoms", "here": "at the two atoms of one dimer (Si–H and Ge–H)"}, {"series": "recombinative desorption, as the cover of the other sites changes (reaction: H* + H* → H₂(g); crystal: Si₀.₅Ge₀.₅; face: (001)-2×1; strain: that of growth on Si; at the two atoms of one dimer (Si–H and Ge–H))", "what_changes": "the cover of the other sites", "here": "H"}, {"series": "recombinative desorption, as the reaction changes (crystal: Si₀.₅Ge₀.₅; face: (001)-2×1; cover of the other sites: H; site: the two atoms of one dimer; site's atoms: Si and Ge; strain: that of growth on Si)", "what_changes": "the reaction", "here": "H* + H* → H₂(g), at the two atoms of one dimer (Si–H and Ge–H)"}, {"series": "recombinative desorption, as the site changes (reaction: H* + H* → H₂(g); crystal: Si₀.₅Ge₀.₅; face: (001)-2×1; cover of the other sites: H; site's atoms: Si and Ge; strain: that of growth on Si)", "what_changes": "the site", "here": "at the two atoms of one dimer (Si–H and Ge–H)"}], "method": {"slab": "The slab has 7 atomic layers, and was built, before its strain, at the weighted mean of the r²SCAN+rVV10 lattice constants of Si and Ge. Its atoms are in one fixed random arrangement, apart from the site's, and other arrangements would give other values. Its lowest two layers are held, as is the underside's ending of H. The top's reconstruction and cover were chosen, and weren't tested against others. For this record DFT relaxed all but the 64 held atoms of the slab's 160 (Ge₅₆Si₅₆H₄₈), in a periodic cell of 15.37 by 15.37 Å at 90° (2.36 nm²) that is 25 Å high.", "dft": "Plane-wave PAW DFT in our DFT code, with a cutoff of 510 eV (around which the plane waves fade out), the single k-point (0.25, 0.25), Gaussian smearing of 0.02 eV and a dipole correction. Each gas is one molecule in a box, at the same cutoff. Structures were converged on r²SCAN+rVV10's own forces, to 0.03 eV/Å unless a doubt says otherwise, by our optimiser, in which a learned potential only chooses the next point. Each energy is then a single point with a search for lower electronic states, magnetic ones included. The values in HSE06-D3(BJ), rev-vdW-DF2 and RPBE are such single points on r²SCAN+rVV10's structures, and not those methods' own minima or saddles. RPBE has no dispersion term, so can put a state that dispersion binds, as it does a large adsorbed molecule, far too high.", "search": "Paths were searched with the potential PET-MAD (PET-MAD-S 1.6, learned from r²SCAN without spin), with D3(BJ) added. From 3 choices of reacting atoms it relaxed 189 poses with the bonds half made, tried to climb from 3 of them to saddles, and drove the bonds from 20 other starts, and found 23 paths, repeats included. 2 of the lowest paths were then tried in DFT. The record gives one that runs downhill from the gas if there is one, and otherwise the lowest, preferring those without side reactions. Each saddle has a negative curvature in DFT, and was followed down on both sides. A lower path, or another reaction altogether, may exist.", "clusters": "A value “on a cluster” is the slab's in HSE06-D3(BJ), plus the named method's less HSE06-D3(BJ)'s on H14Ge5Si4, which is cut from each structure around the reacting atoms, with H on its 12 cut bonds. A gas is its own cluster. Those runs are our DFT code's, all-electron and scalar-relativistic, with the functionals in x2c-TZVPPall with added diffuse functions, and with no counterpoise correction. Whatever the cluster leaves out, such as most of a molecule's binding by dispersion, stays the hybrid's. As a test of the cut, the change from r²SCAN+rVV10 to HSE06-D3(BJ) in the barrier differs by 0.02 eV between cluster and slab, or 1% of that value.", "zero_point_terms": "They are harmonic, from the vibrations of 8 atoms at and around the reacting bonds, with all the others held. Each is for r²SCAN+rVV10's own states, and needn't suit a method whose value is between others."}, "known_errors": ["This sort of step missed our check against measurements. Against 6 measured barriers to the desorption of H₂ from Si, Ge and diamond, and of HCl and HBr from Ge, with zero-point terms added and the lowest of our mechanisms for each, r²SCAN+rVV10 was off by 0.33 eV on average (15% of their mean size), and too high in 4. On the same structures the error was 0.34 eV (15%) in HSE06-D3(BJ), 0.43 eV (19%) in rev-vdW-DF2, 0.49 eV (21%) in RPBE. Of 8 differences over 0.3 eV between those cases, r²SCAN+rVV10 had the right sign in 8, and was off by 0.63 eV (39%) on average. Most of the references rest on desorption peaks with an assumed prefactor, and are uncertain by about 15%. The largest misses, on diamond, are each for one mechanism. ", "In 94 random steps of this kind, a second search with two to four times the tries found a path more than 0.1 eV lower, or one with no barrier, in 6, where barriers averaged 1.0 eV. Six slower ones hadn't ended, and neither search can find a mechanism that wasn't among its routes.", "On our structures, mostly of non-metals, VASP's single points repeated 133 of r²SCAN+rVV10's barriers to 0.008 eV on average (1% of their mean size), and 159 reaction energies to 0.012 eV (1%). A finer k-mesh moved such values by under 0.01 eV on average (under 1%), and by 0.17 eV at most.", "Energies are electronic ones, extrapolated to no smearing, with no zero-point, thermal or entropy terms and no spin–orbit coupling. They hold for this slab and coverage, and the slab's size wasn't varied for this case."], "doubts": ["Some of these results are doubtful; see the notes after them."], "reacting_bonds": {"site_and_mechanism": "the two groups join and leave", "bonds_to_form": ["H159–H160"], "bonds_to_break": ["Si11–H159", "Ge12–H160"], "pairs_that_the_search_drew_together": ["Si11–H160"]}, "outcome": "One saddle was found on the path.", "values": [{"quantity": "barrier", "definition": "The energy of the saddle less that of the surface before the step. The path itself starts 0.88 eV above the latter, and no barrier between those two was calculated.", "eV": {"r²SCAN+rVV10": 2.24, "HSE06-D3(BJ)": 2.23, "rev-vdW-DF2": 1.98, "RPBE": 2.01, "ωB97M-V on a cluster": 2.44}, "agreement": "The slab's 3 methods with dispersion span 0.26 eV, or 12% of r²SCAN+rVV10's value.", "zero_point_term_to_add_eV": {"r²SCAN+rVV10": -0.09}}, {"quantity": "reverse barrier", "definition": "The energy of the saddle less that of the path's end.", "eV": {"r²SCAN+rVV10": 0.52, "HSE06-D3(BJ)": 0.56, "rev-vdW-DF2": 0.66, "RPBE": 0.73, "ωB97M-V on a cluster": 0.67}, "agreement": "The slab's 3 methods with dispersion span 0.14 eV, or 27% of r²SCAN+rVV10's value.", "zero_point_term_to_add_eV": {"r²SCAN+rVV10": 0.01}}, {"quantity": "reaction energy", "definition": "The energy of the products apart less that of the surface before the step. It's negative where the step releases energy. The surface after is the lowest of 3 relaxed forms.", "eV": {"r²SCAN+rVV10": 1.77, "HSE06-D3(BJ)": 1.76, "rev-vdW-DF2": 1.38, "RPBE": 1.25, "ωB97M-V on a cluster": 1.86}, "agreement": "The slab's 3 methods with dispersion agree on the sign, and span 0.39 eV, or 22% of r²SCAN+rVV10's value. RPBE, without dispersion, has the same sign as r²SCAN+rVV10.", "zero_point_term_to_add_eV": {"r²SCAN+rVV10": -0.15}}, {"quantity": "reaction energy before anything leaves", "definition": "The energy of the path's end less that of the surface before the step.", "eV": {"r²SCAN+rVV10": 1.72, "HSE06-D3(BJ)": 1.67, "rev-vdW-DF2": 1.32, "RPBE": 1.27, "ωB97M-V on a cluster": 1.76}, "agreement": "The slab's 3 methods with dispersion agree on the sign, and span 0.40 eV, or 23% of r²SCAN+rVV10's value. RPBE, without dispersion, has the same sign as r²SCAN+rVV10.", "zero_point_term_to_add_eV": {"r²SCAN+rVV10": -0.1}}, {"quantity": "desorption energy of what leaves", "definition": "The energy of the products apart less that of the path's end. It includes the surface's relaxation afterwards, and no barrier to it was searched for.", "eV": {"r²SCAN+rVV10": 0.05, "HSE06-D3(BJ)": 0.09, "rev-vdW-DF2": 0.06, "RPBE": -0.02, "ωB97M-V on a cluster": 0.09}, "agreement": "The slab's 3 methods with dispersion agree on the sign, and span 0.04 eV.", "zero_point_term_to_add_eV": {"r²SCAN+rVV10": -0.05}}], "rate_constants": {"about": "log₁₀ of rates in s⁻¹ over one saddle at one site, by harmonic transition-state theory. Each takes its method's energies, and r²SCAN+rVV10's quantum vibrations of the atoms that the zero-point terms cover, with those under 50 cm⁻¹ raised to that. The spread is that of the methods with dispersion. It isn't the whole error, since tunnelling, other paths, anharmonic motion and the other atoms' entropy are left out. None is given where a barrier is too low for the theory, or from a molecule that the method binds by under 3kT. They haven't been checked against measurements, and aren't rates of growth or etching.", "tables": [{"of": "From the surface before the step over the saddle.", "rates": [{"celsius": 400, "log10_per_second": {"r²SCAN+rVV10": -2.7, "HSE06-D3(BJ)": -2.7, "rev-vdW-DF2": -0.8, "RPBE": -1.0, "ωB97M-V on a cluster": -4.3}, "spread_in_decades": 3.5}, {"celsius": 600, "log10_per_second": {"r²SCAN+rVV10": 1.0, "HSE06-D3(BJ)": 1.0, "rev-vdW-DF2": 2.5, "RPBE": 2.3, "ωB97M-V on a cluster": -0.2}, "spread_in_decades": 2.7}, {"celsius": 800, "log10_per_second": {"r²SCAN+rVV10": 3.4, "HSE06-D3(BJ)": 3.4, "rev-vdW-DF2": 4.6, "RPBE": 4.4, "ωB97M-V on a cluster": 2.4}, "spread_in_decades": 2.2}, {"celsius": 1000, "log10_per_second": {"r²SCAN+rVV10": 5.0, "HSE06-D3(BJ)": 5.0, "rev-vdW-DF2": 6.0, "RPBE": 5.9, "ωB97M-V on a cluster": 4.2}, "spread_in_decades": 1.8}]}]}, "notes": ["HSE06-D3(BJ)'s values, and those on a cluster that build on them, are less sure, since the program warned of the path's end and the surface after the step (dispersion reference change)."], "states": {"about": "All of these are r²SCAN+rVV10's, unless a key names another method. An atom's number is its place in the cell, and a bonded neighbour is any atom within about 1.3 times the sum of the covalent radii, which at a saddle can be a mere contact. Energies count from the surface before the step, with any arriving gas far away. An imaginary wavenumber is from DFT's curvature along a direction that the optimiser's model gave, so its size is a lower limit. Stiff vibrations are the harmonic ones above 1300 cm⁻¹, of the atoms around the reacting bonds alone. Bader's charges are left out where their basins were doubtful, and on a slab with covalent bonds between like atoms, where their signs can mislead. Löwdin's are on another scale, and are too positive by the electrons that their orbitals miss, as their mean shows. A slab's gap and edges are those of the whole thin slab at its k-points, surface states and underside included, so they aren't the material's own. Those points omit Γ, so they can overstate even the slab's gap, and serve only to compare states. Where a molecule has no bound empty level, its LUMO is a state of its box. The dipole is the whole cell's, and is positive where its positive end is on top.", "in_order": [{"state": "the surface before the step", "is": "a minimum", "energy_eV": 0.0, "lengths_Å": {"H159–H160": 3.58, "Si11–H159": 1.49, "Ge12–H160": 1.54, "Si11–H160": 3.35}, "stiff_vibrations_per_cm": [2063, 2162], "bonded_neighbours_Å": {"Si11": "H159 1.49, Si27 2.34, Ge23 2.38, Ge12 2.43", "Ge12": "H160 1.54, Ge24 2.42, Ge28 2.42, Si11 2.43", "H159": "Si11 1.49", "H160": "Ge12 1.54"}, "loewdin_charges_e": {"Si11": 0.2, "Ge12": 0.08, "H159": -0.04, "H160": -0.01, "mean of all atoms": 0.03}, "gap_eV": {"r²SCAN+rVV10": 1.87, "HSE06-D3(BJ)": 2.3}, "band_edges_from_the_vacuum_eV": {"r²SCAN+rVV10": {"highest_filled": -5.05, "lowest_empty": -3.18}, "HSE06-D3(BJ)": {"highest_filled": -5.26, "lowest_empty": -2.96}}, "dipole_e_Å": 0.25}, {"state": "the path's start", "is": "a minimum", "energy_eV": 0.88, "lengths_Å": {"H159–H160": 2.35, "Si11–H159": 1.49, "Ge12–H160": 1.86, "Si11–H160": 1.59}, "other_bonds_since_the_reactants": "Si11–Ge12 parted"}, {"state": "the saddle", "is": "a saddle", "energy_eV": 2.24, "lengths_Å": {"H159–H160": 1.03, "Si11–H159": 1.64, "Ge12–H160": 2.13, "Si11–H160": 1.66}, "angles_deg": {"Si11–H159–H160": 73, "Ge12–H160–H159": 155}, "imaginary_wavenumber_per_cm": 950, "stiff_vibrations_per_cm": [1565, 1761], "bonded_neighbours_Å": {"Si11": "H159 1.64, H160 1.66, Si27 2.32, Ge23 2.36, Ge12 2.56", "Ge12": "Ge28 2.48, Ge24 2.49, Si11 2.56", "H159": "Si11 1.64", "H160": "Si11 1.66"}, "loewdin_charges_e": {"Si11": 0.24, "Ge12": -0.18, "H159": 0.05, "H160": 0.15, "mean of all atoms": 0.03}, "gap_eV": {"r²SCAN+rVV10": 1.83, "HSE06-D3(BJ)": 2.25}, "dipole_e_Å": 0.28}, {"state": "the path's end", "is": "a minimum", "energy_eV": 1.72, "lengths_Å": {"H159–H160": 0.74, "Si11–H159": 3.12, "Ge12–H160": 4.0, "Si11–H160": 3.04}, "stiff_vibrations_per_cm": [4373], "bonded_neighbours_Å": {"Si11": "Si27 2.33, Ge23 2.35, Ge12 2.42", "Ge12": "Si11 2.42, Ge24 2.50, Ge28 2.50", "H159": "H160 0.74", "H160": "H159 0.74"}, "loewdin_charges_e": {"Si11": 0.29, "Ge12": -0.14, "H159": 0.04, "H160": 0.04, "mean of all atoms": 0.03}, "gap_eV": {"r²SCAN+rVV10": 1.2, "HSE06-D3(BJ)": 1.61}, "dipole_e_Å": 0.21}, {"state": "the surface after the step", "is": "a minimum", "bonded_neighbours_Å": {"Si11": "Si27 2.33, Ge23 2.35, Ge12 2.41", "Ge12": "Si11 2.41, Ge24 2.50, Ge28 2.50"}, "loewdin_charges_e": {"Si11": 0.28, "Ge12": -0.13, "mean of all atoms": 0.03}, "gap_eV": {"r²SCAN+rVV10": 1.13, "HSE06-D3(BJ)": 1.54}, "band_edges_from_the_vacuum_eV": {"r²SCAN+rVV10": {"highest_filled": -5.07, "lowest_empty": -3.95}, "HSE06-D3(BJ)": {"highest_filled": -5.27, "lowest_empty": -3.73}}, "dipole_e_Å": 0.18}, {"state": "the leaving gas", "is": "a molecule of H₂", "lengths_Å": {"H159–H160": 0.74}, "stiff_vibrations_per_cm": [4431], "bonded_neighbours_Å": {"H159": "H160 0.74", "H160": "H159 0.74"}, "loewdin_charges_e": {"H159": 0.04, "H160": 0.04, "mean of all atoms": 0.04}, "homo_lumo_gap_eV": {"r²SCAN+rVV10": 10.91, "HSE06-D3(BJ)": 11.49}}]}, "structures": {"about": "Positions in Å of the reacting groups and the atoms that hold them, with the vacuum along +z. The slab is periodic in its plane, so two bonded atoms may be printed a cell apart. The minima and saddles are r²SCAN+rVV10's.", "the path's start": "Si11 8.07 7.76 15.32; Ge12 11.43 7.73 15.76; Ge23 7.79 5.75 14.11; Ge24 11.48 5.85 14.15; Si27 7.83 9.67 14.01; Ge28 11.47 9.51 14.03; H159 7.36 7.82 16.63; H160 9.57 7.73 15.84", "the saddle": "Si11 8.59 7.74 15.01; Ge12 11.05 7.74 15.70; Ge23 7.80 5.71 14.10; Ge24 11.45 5.84 14.15; Si27 7.85 9.70 14.00; Ge28 11.44 9.53 14.03; H159 8.09 7.83 16.57; H160 9.12 7.82 16.58", "the path's end": "Si11 8.81 7.73 14.91; Ge12 11.08 7.74 15.74; Ge23 7.78 5.76 14.16; Ge24 11.47 5.84 14.17; Si27 7.85 9.65 14.01; Ge28 11.46 9.53 14.03; H159 6.92 8.17 17.35; H160 7.60 8.17 17.66"}, "notes_on_the_results": {"doubts": ["As relaxed, the path's start differs from the surface as it was built and described: it has gained 1 Si–H bond and has lost 1 Si–Ge bond.", "The path's start lies 0.88 eV above the surface before the step. No path up to it was converged, so a higher saddle may lie there.", "By the path's start, Si11–Ge12 parted too. The equation doesn't show that, and the energies include it."]}, "run_times": ["relaxations with the learned potential PET-MAD and D3(BJ) (160 atoms): 36 s on 8 vCPUs (AMD EPYC).", "search for the step's paths with the learned potential PET-MAD and D3(BJ) (160 atoms): 1,931 s on 16 vCPUs (AMD EPYC).", "r²SCAN+rVV10 relaxation in our DFT code, with the learned potential PET-MAD choosing the steps, 4 runs (158 to 160 atoms): 68 to 139 s each on 16 vCPUs (AMD EPYC).", "r²SCAN+rVV10 single point in our DFT code, with a search for lower electronic states, 8 runs (158 to 160 atoms): 181 to 710 s each on 16 vCPUs (AMD EPYC, Intel Xeon).", "r²SCAN+rVV10 search for saddles and their ends in our DFT code, with the learned potential PET-MAD choosing the steps (160 atoms): 2,406 s on 16 vCPUs (Intel Xeon).", "r²SCAN+rVV10 relaxation of a molecule in our DFT code, with the learned potential PET-MAD choosing the steps (2 atoms): 72 s on 8 vCPUs (Intel Xeon).", "r²SCAN+rVV10 single point of a molecule in our DFT code, with a search for lower electronic states (2 atoms): 118 s on 8 vCPUs (Intel Xeon).", "rev-vdW-DF2 single point of a molecule in our DFT code, with a search for lower electronic states (2 atoms): 34 s on 8 vCPUs (Intel Xeon).", "RPBE single point of a molecule in our DFT code, with a search for lower electronic states (2 atoms): 23 s on 8 vCPUs (Intel Xeon).", "HSE06-D3(BJ) single point of a molecule in our DFT code, with a search for lower electronic states (2 atoms): 37 s on 8 vCPUs (Intel Xeon).", "rev-vdW-DF2 single point in our DFT code, with a search for lower electronic states (160 atoms): 104 s on 16 vCPUs (AMD EPYC).", "RPBE single point in our DFT code, with a search for lower electronic states (160 atoms): 130 s on 16 vCPUs (AMD EPYC).", "HSE06-D3(BJ) single point in our DFT code, with a search for lower electronic states (160 atoms): 36 s on one H200.", "rev-vdW-DF2 single points on 3 structures in our DFT code, with a search for lower electronic states (160 atoms): 599 s on 16 vCPUs (Intel Xeon).", "RPBE single points on 3 structures in our DFT code, with a search for lower electronic states (160 atoms): 789 s on 16 vCPUs (Intel Xeon).", "HSE06-D3(BJ) single points on 3 structures in our DFT code, with a search for lower electronic states (160 atoms): 2,896 s on 16 vCPUs (AMD EPYC).", "r²SCAN+rVV10 force constants by finite differences in our DFT code, 4 runs (158 to 160 atoms): 547 to 1,253 s each on 16 vCPUs (AMD EPYC, Intel Xeon).", "r²SCAN+rVV10 force constants by finite differences in our DFT code (2 atoms): 79 s on 8 vCPUs (Intel Xeon).", "single points of a molecule or a capped cluster in HSE06-D3(BJ), ωB97M-V, r²SCAN+rVV10, in a triple-zeta basis, in our DFT code, 5 runs (2 to 23 atoms): 5 to 88 s each on 8 vCPUs (Intel Xeon)."]}